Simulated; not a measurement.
{"material": "amorphous Ta₀.₈Ca₀.₂O₂.₂ on GaN", "family": "amorphous insulators on GaN and silicon carbide", "design": {"channel": "GaN", "host": "Ta", "guest": "Ca", "share": 0.2, "nitrogen": 0}, "what": "one periodic stack of amorphous Ta₀.₈Ca₀.₂O₂.₂ and GaN(0001), with two interfaces", "formula": "Ca7Ga120Ta28H18N120O86", "method": "Quenched from the melt with the learned potential PET-MAD, and partly relaxed in r²SCAN with the channel's inner planes held. The barriers use this stack's line-up, HSE06 edges for the channel, and dielectric-dependent PBE0 edges for the vibrating glass. The channel is two mirrored halves, whose backs are capped with hydrogen and face each other across a gap.", "check_against_measurements": {"summary": "Barriers for holes were compared with 18 photoemission values from three groups, mostly of simple oxides on GaN. A change of insulator within one group's values was 0.63 eV off, against 1.03 eV for predicting no change, but among the metal oxides alone it was hardly better than predicting no change. Barriers for electrons failed the same check (1.6 eV off, no better than no change), and oxynitrides, the interface's own dipole and the other properties are unchecked.", "properties": {"barrier for holes": {"bar": "missed, with an error in a change of 0.63 eV, where 0.5 was allowed and predicting no change gives 1.03", "least_change_taken_as_resolved": "0.65 eV"}}, "failed": {"barrier for electrons": "an error in a change of 1.63 eV, against a bar of 0.50 and 1.60 for predicting no change"}}, "known_limit": "Against 12 measured cases on GaN and SiC, ten of this method's conduction edges were within about 0.8 eV, as often high as low. MgO's was about 3 eV too low, and that of an oxide of Al and Ti 1.5 eV too high. So a change in the barrier for electrons between insulators was no better than predicting none.", "caveats": ["By our own rule, a cell is partly crystallised if its cations' strongest Bragg peak is over half a perfect crystal's. Glassy ones have 0.15 to 0.4 of it, and some lie between.", "The hybrid's gaps of these glasses can miss those of real films by about 2 eV either way. Silica's is 9.9 eV against a measured 8.9 (Afanas'ev and Stesmans, 2000), and MgO's barriers on GaN are 2.3 eV for holes and 0.1 for electrons, against a measured 1.2 and 2.8 (Supardan and colleagues, 2019)."], "against_photoemission": "This very pair wasn't compared. In the check's Ta₂O₅ on GaN, the insulator's conduction edge over the channel's valence edge is 0.78 eV above one group's measured value, and the barrier for holes is 0.44 eV above one group's measured value. This design may miss by another amount.", "quench_ps": 13.8, "partly_crystallised": false, "strongest_bragg_peak_of_the_cations": 0.223, "barriers_ev": {"electrons": 1.452, "holes": 0.99}, "r2scan_gap_at_one_k_point_ev": 2.424, "largest_force_left_ev_angstrom": 0.077, "structure_from_learned_potential": {"lattice_angstrom": [[9.567, 5.524, 0.0], [-9.567, 5.524, 0.0], [0.0, 0.0, 48.34]], "sites_fractional": [["Ga", 0.999, 0.503, 0.5814], ["Ga", 0.1638, 0.8348, 0.5804], ["Ga", 0.9997, 0.0084, 0.5822], ["Ga", 0.1607, 0.3358, 0.5776], ["Ga", 0.3315, 0.6674, 0.578], ["Ga", 0.3316, 0.1673, 0.5792], ["Ga", 0.4887, 0.4965, 0.5807], ["Ga", 0.6648, 0.8369, 0.5804], ["Ga", 0.5008, 0.0029, 0.5804], ["Ga", 0.6637, 0.3368, 0.5805], ["Ga", 0.8316, 0.6704, 0.5819], ["Ga", 0.8295, 0.1681, 0.5799], ["N", 0.1637, 0.6683, 0.567], ["N", 0.3315, 0.998, 0.5672], ["N", 0.1661, 0.1696, 0.5669], ["N", 0.329, 0.4994, 0.5651], ["N", 0.4988, 0.8362, 0.5669], ["N", 0.4976, 0.336, 0.5667], ["N", 0.6619, 0.6658, 0.5693], ["N", 0.8323, 0.0019, 0.567], ["N", 0.6649, 0.171, 0.5669], ["N", 0.8316, 0.5041, 0.5682], ["N", 0.9963, 0.8386, 0.5684], ["N", 0.993, 0.336, 0.5665], ["Ga", 0.1657, 0.6666, 0.5267], ["Ga", 0.3333, 0.9992, 0.5268], ["Ga", 0.1664, 0.1665, 0.5266], ["Ga", 0.3334, 0.4997, 0.5257], ["Ga", 0.5002, 0.8342, 0.5266], ["Ga", 0.5, 0.3339, 0.5267], ["Ga", 0.6661, 0.6664, 0.5276], ["Ga", 0.8339, 0.0004, 0.5269], ["Ga", 0.6666, 0.1674, 0.5268], ["Ga", 0.8332, 0.5005, 0.5274], ["Ga", 0.9992, 0.8344, 0.5274], ["Ga", 0.9984, 0.3338, 0.5264], ["N", 0.0, 0.5, 0.5135], ["N", 0.1667, 0.8333, 0.5135], ["N", 0.0, 0.0, 0.5135], ["N", 0.1667, 0.3333, 0.5135], ["N", 0.3333, 0.6667, 0.5135], ["N", 0.3333, 0.1667, 0.5135], ["N", 0.5, 0.5, 0.5135], ["N", 0.6667, 0.8333, 0.5135], ["N", 0.5, 0.0, 0.5135], ["N", 0.6667, 0.3333, 0.5135], ["N", 0.8333, 0.6667, 0.5135], ["N", 0.8333, 0.1667, 0.5135], ["Ga", 0.0, 0.5, 0.473], ["Ga", 0.1667, 0.8333, 0.473], ["Ga", 0.0, 0.0, 0.473], ["Ga", 0.1667, 0.3333, 0.473], ["Ga", 0.3333, 0.6667, 0.473], ["Ga", 0.3333, 0.1667, 0.473], ["Ga", 0.5, 0.5, 0.473], ["Ga", 0.6667, 0.8333, 0.473], ["Ga", 0.5, 0.0, 0.473], ["Ga", 0.6667, 0.3333, 0.473], ["Ga", 0.8333, 0.6667, 0.473], ["Ga", 0.8333, 0.1667, 0.473], ["N", 0.1667, 0.6667, 0.4597], ["N", 0.3333, 1.0, 0.4597], ["N", 0.1667, 0.1667, 0.4597], ["N", 0.3333, 0.5, 0.4597], ["N", 0.5, 0.8333, 0.4597], ["N", 0.5, 0.3333, 0.4597], ["N", 0.6667, 0.6667, 0.4597], ["N", 0.8333, 1.0, 0.4597], ["N", 0.6667, 0.1667, 0.4597], ["N", 0.8333, 0.5, 0.4597], ["N", 0.0, 0.8333, 0.4597], ["N", 1.0, 0.3333, 0.4597], ["Ga", 0.1667, 0.6667, 0.4192], ["Ga", 0.3333, 1.0, 0.4192], ["Ga", 0.1667, 0.1667, 0.4192], ["Ga", 0.3333, 0.5, 0.4192], ["Ga", 0.5, 0.8333, 0.4192], ["Ga", 0.5, 0.3333, 0.4192], ["Ga", 0.6667, 0.6667, 0.4192], ["Ga", 0.8333, 1.0, 0.4192], ["Ga", 0.6667, 0.1667, 0.4192], ["Ga", 0.8333, 0.5, 0.4192], ["Ga", 0.0, 0.8333, 0.4192], ["Ga", 1.0, 0.3333, 0.4192], ["N", 0.0, 0.5, 0.406], ["N", 0.1667, 0.8333, 0.406], ["N", 0.0, 0.0, 0.406], ["N", 0.1667, 0.3333, 0.406], ["N", 0.3333, 0.6667, 0.406], ["N", 0.3333, 0.1667, 0.406], ["N", 0.5, 0.5, 0.406], ["N", 0.6667, 0.8333, 0.406], ["N", 0.5, 0.0, 0.406], ["N", 0.6667, 0.3333, 0.406], ["N", 0.8333, 0.6667, 0.406], ["N", 0.8333, 0.1667, 0.406], ["Ga", 0.0, 0.5, 0.3655], ["Ga", 0.1667, 0.8333, 0.3655], ["Ga", 0.0, 0.0, 0.3655], ["Ga", 0.1667, 0.3333, 0.3655], ["Ga", 0.3333, 0.6667, 0.3655], ["Ga", 0.3333, 0.1667, 0.3655], ["Ga", 0.5, 0.5, 0.3655], ["Ga", 0.6667, 0.8333, 0.3655], ["Ga", 0.5, 0.0, 0.3655], ["Ga", 0.6667, 0.3333, 0.3655], ["Ga", 0.8333, 0.6667, 0.3655], ["Ga", 0.8333, 0.1667, 0.3655], ["N", 0.1667, 0.6667, 0.3523], ["N", 0.3333, 1.0, 0.3523], ["N", 0.1667, 0.1667, 0.3523], ["N", 0.3333, 0.5, 0.3523], ["N", 0.5, 0.8333, 0.3523], ["N", 0.5, 0.3333, 0.3523], ["N", 0.6667, 0.6667, 0.3523], ["N", 0.8333, 1.0, 0.3523], ["N", 0.6667, 0.1667, 0.3523], ["N", 0.8333, 0.5, 0.3523], ["N", 0.0, 0.8333, 0.3523], ["N", 1.0, 0.3333, 0.3523], ["H", 0.3333, 1.0, 0.3312], ["H", 0.1667, 0.1667, 0.3312], ["H", 0.3333, 0.5, 0.3312], ["H", 0.5, 0.8333, 0.3312], ["H", 0.6667, 0.6667, 0.3312], ["H", 0.6667, 0.1667, 0.3312], ["H", 0.8333, 0.5, 0.3312], ["H", 0.0, 0.8333, 0.3312], ["H", 1.0, 0.3333, 0.3312], ["Ga", 0.004, 0.5023, 0.9979], ["Ga", 0.1702, 0.8341, 0.002], ["Ga", 0.0003, 0.0058, 0.0019], ["Ga", 0.1696, 0.3386, 0.9997], ["Ga", 0.3351, 0.6674, 0.9994], ["Ga", 0.3368, 0.1694, 0.0016], ["Ga", 0.4987, 0.4973, 0.0006], ["Ga", 0.6724, 0.8438, 0.9983], ["Ga", 0.5027, 0.0026, 0.0065], ["Ga", 0.6691, 0.3386, 0.0003], ["Ga", 0.8319, 0.6662, 0.0002], ["Ga", 0.8386, 0.1696, 0.9985], ["N", 0.1685, 0.6671, 0.0133], ["N", 0.3352, 0.0007, 0.0147], ["N", 0.1691, 0.1707, 0.013], ["N", 0.3362, 0.5033, 0.0139], ["N", 0.5014, 0.8344, 0.0132], ["N", 0.5033, 0.3343, 0.0152], ["N", 0.6666, 0.6714, 0.0118], ["N", 0.8357, 0.0049, 0.0142], ["N", 0.6708, 0.17, 0.0127], ["N", 0.8385, 0.5035, 0.0128], ["N", 0.0008, 0.8364, 0.0133], ["N", 0.001, 0.3363, 0.0131], ["Ga", 0.1665, 0.6655, 0.0535], ["Ga", 0.3326, 0.0002, 0.055], ["Ga", 0.167, 0.1679, 0.0537], ["Ga", 0.3338, 0.5002, 0.0537], ["Ga", 0.5, 0.8313, 0.0541], ["Ga", 0.5008, 0.3339, 0.0544], ["Ga", 0.6665, 0.6674, 0.0529], ["Ga", 0.8332, 0.0007, 0.0539], ["Ga", 0.6693, 0.1689, 0.054], ["Ga", 0.8351, 0.5008, 0.0533], ["Ga", 0.9995, 0.8335, 0.0538], ["Ga", 0.0003, 0.334, 0.0531], ["N", 0.0, 0.5, 0.067], ["N", 0.1667, 0.8333, 0.067], ["N", 0.0, 0.0, 0.067], ["N", 0.1667, 0.3333, 0.067], ["N", 0.3333, 0.6667, 0.067], ["N", 0.3333, 0.1667, 0.067], ["N", 0.5, 0.5, 0.067], ["N", 0.6667, 0.8333, 0.067], ["N", 0.5, 0.0, 0.067], ["N", 0.6667, 0.3333, 0.067], ["N", 0.8333, 0.6667, 0.067], ["N", 0.8333, 0.1667, 0.067], ["Ga", 0.0, 0.5, 0.1075], ["Ga", 0.1667, 0.8333, 0.1075], ["Ga", 0.0, 0.0, 0.1075], ["Ga", 0.1667, 0.3333, 0.1075], ["Ga", 0.3333, 0.6667, 0.1075], ["Ga", 0.3333, 0.1667, 0.1075], ["Ga", 0.5, 0.5, 0.1075], ["Ga", 0.6667, 0.8333, 0.1075], ["Ga", 0.5, 0.0, 0.1075], ["Ga", 0.6667, 0.3333, 0.1075], ["Ga", 0.8333, 0.6667, 0.1075], ["Ga", 0.8333, 0.1667, 0.1075], ["N", 0.1667, 0.6667, 0.1207], ["N", 0.3333, 1.0, 0.1207], ["N", 0.1667, 0.1667, 0.1207], ["N", 0.3333, 0.5, 0.1207], ["N", 0.5, 0.8333, 0.1207], ["N", 0.5, 0.3333, 0.1207], ["N", 0.6667, 0.6667, 0.1207], ["N", 0.8333, 1.0, 0.1207], ["N", 0.6667, 0.1667, 0.1207], ["N", 0.8333, 0.5, 0.1207], ["N", 0.0, 0.8333, 0.1207], ["N", 1.0, 0.3333, 0.1207], ["Ga", 0.1667, 0.6667, 0.1612], ["Ga", 0.3333, 1.0, 0.1612], ["Ga", 0.1667, 0.1667, 0.1612], ["Ga", 0.3333, 0.5, 0.1612], ["Ga", 0.5, 0.8333, 0.1612], ["Ga", 0.5, 0.3333, 0.1612], ["Ga", 0.6667, 0.6667, 0.1612], ["Ga", 0.8333, 1.0, 0.1612], ["Ga", 0.6667, 0.1667, 0.1612], ["Ga", 0.8333, 0.5, 0.1612], ["Ga", 0.0, 0.8333, 0.1612], ["Ga", 1.0, 0.3333, 0.1612], ["N", 0.0, 0.5, 0.1744], ["N", 0.1667, 0.8333, 0.1744], ["N", 0.0, 0.0, 0.1744], ["N", 0.1667, 0.3333, 0.1744], ["N", 0.3333, 0.6667, 0.1744], ["N", 0.3333, 0.1667, 0.1744], ["N", 0.5, 0.5, 0.1744], ["N", 0.6667, 0.8333, 0.1744], ["N", 0.5, 0.0, 0.1744], ["N", 0.6667, 0.3333, 0.1744], ["N", 0.8333, 0.6667, 0.1744], ["N", 0.8333, 0.1667, 0.1744], ["Ga", 0.0, 0.5, 0.2149], ["Ga", 0.1667, 0.8333, 0.2149], ["Ga", 0.0, 0.0, 0.2149], ["Ga", 0.1667, 0.3333, 0.2149], ["Ga", 0.3333, 0.6667, 0.2149], ["Ga", 0.3333, 0.1667, 0.2149], ["Ga", 0.5, 0.5, 0.2149], ["Ga", 0.6667, 0.8333, 0.2149], ["Ga", 0.5, 0.0, 0.2149], ["Ga", 0.6667, 0.3333, 0.2149], ["Ga", 0.8333, 0.6667, 0.2149], ["Ga", 0.8333, 0.1667, 0.2149], ["N", 0.1667, 0.6667, 0.2282], ["N", 0.3333, 1.0, 0.2282], ["N", 0.1667, 0.1667, 0.2282], ["N", 0.3333, 0.5, 0.2282], ["N", 0.5, 0.8333, 0.2282], ["N", 0.5, 0.3333, 0.2282], ["N", 0.6667, 0.6667, 0.2282], ["N", 0.8333, 1.0, 0.2282], ["N", 0.6667, 0.1667, 0.2282], ["N", 0.8333, 0.5, 0.2282], ["N", 0.0, 0.8333, 0.2282], ["N", 1.0, 0.3333, 0.2282], ["H", 0.3333, 1.0, 0.2493], ["H", 0.1667, 0.1667, 0.2493], ["H", 0.3333, 0.5, 0.2493], ["H", 0.5, 0.8333, 0.2493], ["H", 0.6667, 0.6667, 0.2493], ["H", 0.6667, 0.1667, 0.2493], ["H", 0.8333, 0.5, 0.2493], ["H", 0.0, 0.8333, 0.2493], ["H", 1.0, 0.3333, 0.2493], ["O", 0.0587, 0.3822, 0.9108], ["O", 0.3805, 0.7613, 0.859], ["O", 0.5265, 0.7166, 0.7181], ["Ta", 0.5067, 0.2066, 0.7362], ["Ca", 0.7981, 0.5365, 0.7302], ["Ta", 0.4966, 0.3096, 0.9436], ["O", 0.6332, 0.1833, 0.8681], ["O", 0.09, 0.5554, 0.8599], ["Ta", 0.2528, 0.2798, 0.8386], ["O", 0.0187, 0.0649, 0.619], ["O", 0.5785, 0.2071, 0.8158], ["O", 0.2082, 0.6714, 0.9121], ["Ta", 0.0803, 0.5015, 0.7336], ["Ca", 0.5276, 0.7455, 0.9291], ["O", 0.392, 0.5094, 0.7701], ["O", 0.0368, 0.6374, 0.7364], ["O", 0.8388, 0.0454, 0.6627], ["Ta", 0.258, 0.4927, 0.7953], ["O", 0.3342, 0.8162, 0.7045], ["O", 0.4549, 0.3789, 0.8574], ["O", 0.7677, 0.8519, 0.9176], ["O", 0.3773, 0.2852, 0.7984], ["O", 0.2291, 0.362, 0.8746], ["O", 0.5477, 0.8916, 0.7839], ["Ta", 0.912, 0.5583, 0.8586], ["O", 0.3633, 0.999, 0.6595], ["O", 0.5533, 0.6216, 0.88], ["Ca", 0.8287, 0.3332, 0.9308], ["Ca", 0.34, 0.3254, 0.6942], ["Ta", 0.6667, 0.9922, 0.6427], ["O", 0.1369, 0.3549, 0.6153], ["O", 0.4319, 0.3329, 0.7365], ["O", 0.3301, 0.0822, 0.7116], ["O", 0.0116, 0.8261, 0.912], ["O", 0.025, 0.5053, 0.9597], ["O", 0.1774, 0.3709, 0.9628], ["Ta", 0.2149, 0.7307, 0.8766], ["Ta", 0.9944, 0.6712, 0.6395], ["Ta", 0.2973, 0.4901, 0.6381], ["O", 0.129, 0.8121, 0.618], ["O", 0.0839, 0.7858, 0.674], ["O", 0.984, 0.9937, 0.9622], ["Ta", 0.8446, 0.0257, 0.9348], ["O", 0.7903, 0.1662, 0.7959], ["Ca", 0.6296, 0.5197, 0.6478], ["O", 0.4381, 0.5467, 0.671], ["O", 0.0231, 0.0972, 0.9112], ["O", 0.6519, 0.3113, 0.7086], ["O", 0.3712, 0.4917, 0.8273], ["O", 0.6266, 0.9989, 0.8359], ["O", 0.793, 0.7277, 0.7076], ["O", 0.4892, 0.4526, 0.9644], ["O", 0.6215, 0.5196, 0.8071], ["Ta", 0.3932, 0.6878, 0.688], ["O", 0.6191, 0.1064, 0.7423], ["O", 0.1664, 0.8487, 0.9641], ["O", 0.4464, 0.4742, 0.6188], ["Ta", 0.0109, 0.8428, 0.9488], ["O", 0.6691, 0.618, 0.7561], ["O", 0.8563, 0.4994, 0.8935], ["O", 0.6391, 0.3366, 0.6186], ["O", 0.1773, 0.2944, 0.6618], ["O", 0.5329, 0.8491, 0.6674], ["Ta", 0.7449, 0.2061, 0.8352], ["O", 0.2459, 0.5466, 0.7153], ["Ta", 0.5102, 0.0568, 0.8945], ["O", 0.0775, 0.1384, 0.8571], ["Ta", 0.1845, 0.5108, 0.9399], ["Ta", 0.6943, 0.0394, 0.7679], ["O", 0.3492, 0.2524, 0.9131], ["O", 0.8262, 0.1411, 0.9075], ["O", 0.5547, 0.181, 0.9234], ["O", 0.3481, 0.5219, 0.9187], ["O", 0.8373, 0.5075, 0.6682], ["O", 0.5844, 0.4632, 0.915], ["Ta", 0.5159, 0.4295, 0.7759], ["Ta", 0.4724, 0.8316, 0.8241], ["O", 0.3333, 0.6375, 0.6148], ["O", 0.335, 0.6662, 0.9616], ["O", 0.3502, 0.151, 0.6162], ["O", 0.3165, 0.9473, 0.885], ["O", 0.6601, 0.168, 0.6624], ["Ta", 0.6962, 0.7621, 0.7331], ["O", 0.3646, 0.9309, 0.8181], ["O", 0.8969, 0.2268, 0.8566], ["O", 0.3961, 0.0924, 0.768], ["O", 0.5858, 0.7407, 0.8271], ["O", 0.8321, 0.1604, 0.6181], ["O", 0.3599, 0.161, 0.965], ["O", 0.8533, 0.6831, 0.9615], ["O", 0.0625, 0.7616, 0.8625], ["Ta", 0.8058, 0.333, 0.6807], ["O", 0.7704, 0.6219, 0.8536], ["O", 0.6833, 0.8961, 0.9624], ["O", 0.9994, 0.5307, 0.6197], ["O", 0.4849, 0.3011, 0.665], ["O", 0.1031, 0.4508, 0.7692], ["Ca", 0.1335, 0.9902, 0.8783], ["O", 0.9125, 0.368, 0.7159], ["Ta", 0.0159, 0.2277, 0.8862], ["Ta", 0.9978, 0.1898, 0.6422], ["Ta", 0.4135, 0.4286, 0.8955], ["O", 0.5389, 0.0312, 0.6186], ["O", 0.9457, 0.322, 0.6624], ["Ta", 0.3958, 0.1066, 0.8075], ["O", 0.7819, 0.9498, 0.7487], ["O", 0.2432, 0.5985, 0.6628], ["O", 0.8385, 0.6691, 0.622], ["O", 0.6683, 0.8651, 0.6181], ["O", 0.8311, 0.409, 0.8329], ["O", 0.5474, 0.927, 0.9069], ["O", 0.3046, 0.6719, 0.8047], ["Ca", 0.7682, 0.6616, 0.9015], ["Ta", 0.4957, 0.1821, 0.6394], ["O", 0.8541, 0.1724, 0.9611], ["Ta", 0.2611, 0.9172, 0.6895], ["Ta", 0.5808, 0.581, 0.842], ["O", 0.2752, 0.114, 0.8368], ["O", 0.6324, 0.3551, 0.7627], ["O", 0.6715, 0.3473, 0.9626], ["O", 0.1426, 0.3073, 0.8117]]}, "structure_after_r2scan": {"lattice_angstrom": [[9.567, 5.524, 0.0], [-9.567, 5.524, 0.0], [0.0, 0.0, 48.34]], "sites_fractional": [["Ga", 0.0013, 0.5013, 0.581], ["Ga", 0.1658, 0.8331, 0.5803], ["Ga", 0.0017, 0.0057, 0.5819], ["Ga", 0.1632, 0.334, 0.5775], ["Ga", 0.3336, 0.665, 0.5783], ["Ga", 0.334, 0.1651, 0.5794], ["Ga", 0.4913, 0.4946, 0.5802], ["Ga", 0.6674, 0.8349, 0.5799], ["Ga", 0.5031, 0.0001, 0.5803], ["Ga", 0.6655, 0.3338, 0.5806], ["Ga", 0.8337, 0.6682, 0.5818], ["Ga", 0.8321, 0.1661, 0.58], ["N", 0.1664, 0.6669, 0.5669], ["N", 0.3339, 0.9964, 0.5671], ["N", 0.1687, 0.168, 0.5669], ["N", 0.331, 0.4976, 0.565], ["N", 0.5007, 0.8337, 0.5668], ["N", 0.4997, 0.3335, 0.5667], ["N", 0.6643, 0.664, 0.5689], ["N", 0.8349, 0.0005, 0.5668], ["N", 0.6673, 0.1688, 0.5669], ["N", 0.8334, 0.5018, 0.5681], ["N", 0.9981, 0.8364, 0.5682], ["N", 0.9956, 0.3344, 0.5665], ["Ga", 0.1663, 0.6666, 0.5267], ["Ga", 0.3336, 0.999, 0.5268], ["Ga", 0.1669, 0.1663, 0.5266], ["Ga", 0.3335, 0.4996, 0.5257], ["Ga", 0.5003, 0.8339, 0.5266], ["Ga", 0.5001, 0.3335, 0.5267], ["Ga", 0.6666, 0.6661, 0.5275], ["Ga", 0.8341, 0.0003, 0.5268], ["Ga", 0.667, 0.1672, 0.5268], ["Ga", 0.8333, 0.5002, 0.5273], ["Ga", 0.9994, 0.8341, 0.5274], ["Ga", 0.9987, 0.3337, 0.5264], ["N", 0.0, 0.5, 0.5135], ["N", 0.1667, 0.8333, 0.5135], ["N", 0.0, 0.0, 0.5135], ["N", 0.1667, 0.3333, 0.5135], ["N", 0.3333, 0.6667, 0.5135], ["N", 0.3333, 0.1667, 0.5135], ["N", 0.5, 0.5, 0.5135], ["N", 0.6667, 0.8333, 0.5135], ["N", 0.5, 0.0, 0.5135], ["N", 0.6667, 0.3333, 0.5135], ["N", 0.8333, 0.6667, 0.5135], ["N", 0.8333, 0.1667, 0.5135], ["Ga", 0.0, 0.5, 0.473], ["Ga", 0.1667, 0.8333, 0.473], ["Ga", 0.0, 0.0, 0.473], ["Ga", 0.1667, 0.3333, 0.473], ["Ga", 0.3333, 0.6667, 0.473], ["Ga", 0.3333, 0.1667, 0.473], ["Ga", 0.5, 0.5, 0.473], ["Ga", 0.6667, 0.8333, 0.473], ["Ga", 0.5, 0.0, 0.473], ["Ga", 0.6667, 0.3333, 0.473], ["Ga", 0.8333, 0.6667, 0.473], ["Ga", 0.8333, 0.1667, 0.473], ["N", 0.1667, 0.6667, 0.4597], ["N", 0.3333, 1.0, 0.4597], ["N", 0.1667, 0.1667, 0.4597], ["N", 0.3333, 0.5, 0.4597], ["N", 0.5, 0.8333, 0.4597], ["N", 0.5, 0.3333, 0.4597], ["N", 0.6667, 0.6667, 0.4597], ["N", 0.8333, 1.0, 0.4597], ["N", 0.6667, 0.1667, 0.4597], ["N", 0.8333, 0.5, 0.4597], ["N", 0.0, 0.8333, 0.4597], ["N", 1.0, 0.3333, 0.4597], ["Ga", 0.1667, 0.6667, 0.4192], ["Ga", 0.3333, 1.0, 0.4192], ["Ga", 0.1667, 0.1667, 0.4192], ["Ga", 0.3333, 0.5, 0.4192], ["Ga", 0.5, 0.8333, 0.4192], ["Ga", 0.5, 0.3333, 0.4192], ["Ga", 0.6667, 0.6667, 0.4192], ["Ga", 0.8333, 1.0, 0.4192], ["Ga", 0.6667, 0.1667, 0.4192], ["Ga", 0.8333, 0.5, 0.4192], ["Ga", 0.0, 0.8333, 0.4192], ["Ga", 1.0, 0.3333, 0.4192], ["N", 0.0, 0.5, 0.406], ["N", 0.1667, 0.8333, 0.406], ["N", 0.0, 0.0, 0.406], ["N", 0.1667, 0.3333, 0.406], ["N", 0.3333, 0.6667, 0.406], ["N", 0.3333, 0.1667, 0.406], ["N", 0.5, 0.5, 0.406], ["N", 0.6667, 0.8333, 0.406], ["N", 0.5, 0.0, 0.406], ["N", 0.6667, 0.3333, 0.406], ["N", 0.8333, 0.6667, 0.406], ["N", 0.8333, 0.1667, 0.406], ["Ga", 0.0, 0.5, 0.3655], ["Ga", 0.1667, 0.8333, 0.3655], ["Ga", 0.0, 0.0, 0.3655], ["Ga", 0.1667, 0.3333, 0.3655], ["Ga", 0.3333, 0.6667, 0.3655], ["Ga", 0.3333, 0.1667, 0.3655], ["Ga", 0.5, 0.5, 0.3655], ["Ga", 0.6667, 0.8333, 0.3655], ["Ga", 0.5, 0.0, 0.3655], ["Ga", 0.6667, 0.3333, 0.3655], ["Ga", 0.8333, 0.6667, 0.3655], ["Ga", 0.8333, 0.1667, 0.3655], ["N", 0.1667, 0.6667, 0.3523], ["N", 0.3333, 1.0, 0.3523], ["N", 0.1667, 0.1667, 0.3523], ["N", 0.3333, 0.5, 0.3523], ["N", 0.5, 0.8333, 0.3523], ["N", 0.5, 0.3333, 0.3523], ["N", 0.6667, 0.6667, 0.3523], ["N", 0.8333, 1.0, 0.3523], ["N", 0.6667, 0.1667, 0.3523], ["N", 0.8333, 0.5, 0.3523], ["N", 0.0, 0.8333, 0.3523], ["N", 1.0, 0.3333, 0.3523], ["H", 0.3333, 1.0, 0.3312], ["H", 0.1667, 0.1667, 0.3312], ["H", 0.3333, 0.5, 0.3312], ["H", 0.5, 0.8333, 0.3312], ["H", 0.6667, 0.6667, 0.3312], ["H", 0.6667, 0.1667, 0.3312], ["H", 0.8333, 0.5, 0.3312], ["H", 0.0, 0.8333, 0.3312], ["H", 1.0, 0.3333, 0.3312], ["Ga", 0.0023, 0.499, 0.9977], ["Ga", 0.1684, 0.8322, 0.0014], ["Ga", 0.9987, 0.0025, 0.0016], ["Ga", 0.1682, 0.3356, 0.9996], ["Ga", 0.3327, 0.6638, 0.9992], ["Ga", 0.3353, 0.1671, 0.0016], ["Ga", 0.4978, 0.4944, 0.0001], ["Ga", 0.6704, 0.8403, 0.9987], ["Ga", 0.5013, 0.0, 0.006], ["Ga", 0.6674, 0.3353, 0.9999], ["Ga", 0.831, 0.6636, 0.0002], ["Ga", 0.8371, 0.1664, 0.9984], ["N", 0.1668, 0.665, 0.0129], ["N", 0.3338, 0.9982, 0.0144], ["N", 0.1673, 0.1678, 0.013], ["N", 0.3352, 0.5004, 0.0137], ["N", 0.4991, 0.8314, 0.0131], ["N", 0.5025, 0.332, 0.0151], ["N", 0.6657, 0.6684, 0.0119], ["N", 0.8344, 0.0022, 0.0142], ["N", 0.6697, 0.1674, 0.0127], ["N", 0.8369, 0.5004, 0.0126], ["N", 0.9996, 0.8338, 0.0134], ["N", 0.9999, 0.3336, 0.013], ["Ga", 0.1662, 0.6653, 0.0532], ["Ga", 0.3323, 0.9998, 0.0547], ["Ga", 0.1665, 0.1676, 0.0536], ["Ga", 0.3336, 0.4998, 0.0535], ["Ga", 0.4996, 0.8311, 0.054], ["Ga", 0.5008, 0.3338, 0.0543], ["Ga", 0.6663, 0.6669, 0.0529], ["Ga", 0.8332, 0.0006, 0.0539], ["Ga", 0.6691, 0.1686, 0.0538], ["Ga", 0.8347, 0.5003, 0.0531], ["Ga", 0.9994, 0.8332, 0.0537], ["Ga", 0.0001, 0.3337, 0.053], ["N", 0.0, 0.5, 0.067], ["N", 0.1667, 0.8333, 0.067], ["N", 0.0, 0.0, 0.067], ["N", 0.1667, 0.3333, 0.067], ["N", 0.3333, 0.6667, 0.067], ["N", 0.3333, 0.1667, 0.067], ["N", 0.5, 0.5, 0.067], ["N", 0.6667, 0.8333, 0.067], ["N", 0.5, 0.0, 0.067], ["N", 0.6667, 0.3333, 0.067], ["N", 0.8333, 0.6667, 0.067], ["N", 0.8333, 0.1667, 0.067], ["Ga", 0.0, 0.5, 0.1075], ["Ga", 0.1667, 0.8333, 0.1075], ["Ga", 0.0, 0.0, 0.1075], ["Ga", 0.1667, 0.3333, 0.1075], ["Ga", 0.3333, 0.6667, 0.1075], ["Ga", 0.3333, 0.1667, 0.1075], ["Ga", 0.5, 0.5, 0.1075], ["Ga", 0.6667, 0.8333, 0.1075], ["Ga", 0.5, 0.0, 0.1075], ["Ga", 0.6667, 0.3333, 0.1075], ["Ga", 0.8333, 0.6667, 0.1075], ["Ga", 0.8333, 0.1667, 0.1075], ["N", 0.1667, 0.6667, 0.1207], ["N", 0.3333, 1.0, 0.1207], ["N", 0.1667, 0.1667, 0.1207], ["N", 0.3333, 0.5, 0.1207], ["N", 0.5, 0.8333, 0.1207], ["N", 0.5, 0.3333, 0.1207], ["N", 0.6667, 0.6667, 0.1207], ["N", 0.8333, 1.0, 0.1207], ["N", 0.6667, 0.1667, 0.1207], ["N", 0.8333, 0.5, 0.1207], ["N", 0.0, 0.8333, 0.1207], ["N", 1.0, 0.3333, 0.1207], ["Ga", 0.1667, 0.6667, 0.1612], ["Ga", 0.3333, 1.0, 0.1612], ["Ga", 0.1667, 0.1667, 0.1612], ["Ga", 0.3333, 0.5, 0.1612], ["Ga", 0.5, 0.8333, 0.1612], ["Ga", 0.5, 0.3333, 0.1612], ["Ga", 0.6667, 0.6667, 0.1612], ["Ga", 0.8333, 1.0, 0.1612], ["Ga", 0.6667, 0.1667, 0.1612], ["Ga", 0.8333, 0.5, 0.1612], ["Ga", 0.0, 0.8333, 0.1612], ["Ga", 1.0, 0.3333, 0.1612], ["N", 0.0, 0.5, 0.1744], ["N", 0.1667, 0.8333, 0.1744], ["N", 0.0, 0.0, 0.1744], ["N", 0.1667, 0.3333, 0.1744], ["N", 0.3333, 0.6667, 0.1744], ["N", 0.3333, 0.1667, 0.1744], ["N", 0.5, 0.5, 0.1744], ["N", 0.6667, 0.8333, 0.1744], ["N", 0.5, 0.0, 0.1744], ["N", 0.6667, 0.3333, 0.1744], ["N", 0.8333, 0.6667, 0.1744], ["N", 0.8333, 0.1667, 0.1744], ["Ga", 0.0, 0.5, 0.2149], ["Ga", 0.1667, 0.8333, 0.2149], ["Ga", 0.0, 0.0, 0.2149], ["Ga", 0.1667, 0.3333, 0.2149], ["Ga", 0.3333, 0.6667, 0.2149], ["Ga", 0.3333, 0.1667, 0.2149], ["Ga", 0.5, 0.5, 0.2149], ["Ga", 0.6667, 0.8333, 0.2149], ["Ga", 0.5, 0.0, 0.2149], ["Ga", 0.6667, 0.3333, 0.2149], ["Ga", 0.8333, 0.6667, 0.2149], ["Ga", 0.8333, 0.1667, 0.2149], ["N", 0.1667, 0.6667, 0.2282], ["N", 0.3333, 1.0, 0.2282], ["N", 0.1667, 0.1667, 0.2282], ["N", 0.3333, 0.5, 0.2282], ["N", 0.5, 0.8333, 0.2282], ["N", 0.5, 0.3333, 0.2282], ["N", 0.6667, 0.6667, 0.2282], ["N", 0.8333, 1.0, 0.2282], ["N", 0.6667, 0.1667, 0.2282], ["N", 0.8333, 0.5, 0.2282], ["N", 0.0, 0.8333, 0.2282], ["N", 1.0, 0.3333, 0.2282], ["H", 0.3333, 1.0, 0.2493], ["H", 0.1667, 0.1667, 0.2493], ["H", 0.3333, 0.5, 0.2493], ["H", 0.5, 0.8333, 0.2493], ["H", 0.6667, 0.6667, 0.2493], ["H", 0.6667, 0.1667, 0.2493], ["H", 0.8333, 0.5, 0.2493], ["H", 0.0, 0.8333, 0.2493], ["H", 1.0, 0.3333, 0.2493], ["O", 0.0534, 0.3674, 0.911], ["O", 0.3743, 0.7417, 0.8578], ["O", 0.5544, 0.708, 0.7154], ["Ta", 0.5144, 0.1892, 0.7356], ["Ca", 0.8152, 0.5209, 0.7328], ["Ta", 0.4928, 0.3039, 0.9432], ["O", 0.6293, 0.1583, 0.8684], ["O", 0.0824, 0.5358, 0.8595], ["Ta", 0.247, 0.2601, 0.8383], ["O", 0.0233, 0.0572, 0.6187], ["O", 0.5702, 0.1848, 0.8164], ["O", 0.2006, 0.6557, 0.9113], ["Ta", 0.098, 0.4934, 0.7322], ["Ca", 0.5242, 0.7284, 0.9304], ["O", 0.396, 0.4926, 0.7692], ["O", 0.0609, 0.6324, 0.7369], ["O", 0.8458, 0.0376, 0.6625], ["Ta", 0.2584, 0.4712, 0.7939], ["O", 0.3472, 0.8048, 0.7042], ["O", 0.4471, 0.3592, 0.8571], ["O", 0.7659, 0.8363, 0.9192], ["O", 0.3757, 0.2648, 0.7965], ["O", 0.2217, 0.3483, 0.8737], ["O", 0.5457, 0.8743, 0.7828], ["Ta", 0.9053, 0.5399, 0.858], ["O", 0.3703, 0.9856, 0.6593], ["O", 0.5477, 0.6056, 0.8787], ["Ca", 0.8237, 0.3223, 0.9302], ["Ca", 0.3446, 0.318, 0.6945], ["Ta", 0.6739, 0.9862, 0.6424], ["O", 0.1414, 0.3493, 0.6153], ["O", 0.4383, 0.3158, 0.7361], ["O", 0.3396, 0.0665, 0.7113], ["O", 0.0058, 0.8094, 0.9112], ["O", 0.0204, 0.4957, 0.9595], ["O", 0.1731, 0.3601, 0.9625], ["Ta", 0.2095, 0.7122, 0.8756], ["Ta", 0.9983, 0.6653, 0.639], ["Ta", 0.3034, 0.4833, 0.6378], ["O", 0.1312, 0.8086, 0.6178], ["O", 0.0915, 0.7711, 0.6737], ["O", 0.9761, 0.9849, 0.9624], ["Ta", 0.8362, 0.0136, 0.9351], ["O", 0.7852, 0.1477, 0.796], ["Ca", 0.6331, 0.5066, 0.6473], ["O", 0.4474, 0.5356, 0.67], ["O", 0.0159, 0.0836, 0.912], ["O", 0.6636, 0.3017, 0.7085], ["O", 0.3671, 0.4708, 0.8264], ["O", 0.6198, 0.9771, 0.8348], ["O", 0.828, 0.7248, 0.7114], ["O", 0.4912, 0.4528, 0.9638], ["O", 0.6189, 0.4972, 0.807], ["Ta", 0.41, 0.6797, 0.688], ["O", 0.6274, 0.0905, 0.7408], ["O", 0.1605, 0.8461, 0.9635], ["O", 0.4524, 0.4687, 0.6181], ["Ta", 0.0041, 0.8361, 0.9478], ["O", 0.6744, 0.5983, 0.7563], ["O", 0.8491, 0.4833, 0.893], ["O", 0.6418, 0.3268, 0.6187], ["O", 0.1834, 0.2863, 0.6614], ["O", 0.5432, 0.8421, 0.6667], ["Ta", 0.7388, 0.185, 0.835], ["O", 0.2673, 0.5357, 0.7151], ["Ta", 0.5035, 0.0397, 0.8953], ["O", 0.0744, 0.1212, 0.8578], ["Ta", 0.1786, 0.4993, 0.9396], ["Ta", 0.6963, 0.0216, 0.7676], ["O", 0.3417, 0.2449, 0.9135], ["O", 0.8201, 0.1271, 0.907], ["O", 0.5441, 0.1707, 0.9227], ["O", 0.342, 0.5114, 0.9181], ["O", 0.8408, 0.4988, 0.6668], ["O", 0.5779, 0.4524, 0.9143], ["Ta", 0.5187, 0.4112, 0.7749], ["Ta", 0.4659, 0.8114, 0.8226], ["O", 0.3381, 0.6318, 0.6148], ["O", 0.3287, 0.6552, 0.9614], ["O", 0.3546, 0.1433, 0.6162], ["O", 0.312, 0.9297, 0.8843], ["O", 0.6665, 0.1598, 0.6618], ["Ta", 0.7158, 0.7507, 0.7342], ["O", 0.3571, 0.9091, 0.8167], ["O", 0.8929, 0.2066, 0.8559], ["O", 0.4037, 0.0753, 0.767], ["O", 0.5795, 0.7191, 0.8255], ["O", 0.8387, 0.1553, 0.6179], ["O", 0.3542, 0.1589, 0.965], ["O", 0.8517, 0.6762, 0.9616], ["O", 0.0576, 0.7435, 0.8613], ["Ta", 0.8118, 0.3271, 0.68], ["O", 0.766, 0.6059, 0.8529], ["O", 0.6765, 0.8873, 0.9627], ["O", 0.0057, 0.5267, 0.6193], ["O", 0.4888, 0.2882, 0.6654], ["O", 0.1059, 0.4261, 0.7668], ["Ca", 0.1271, 0.968, 0.8769], ["O", 0.9258, 0.3693, 0.7146], ["Ta", 0.0106, 0.2123, 0.8862], ["Ta", 0.0038, 0.1826, 0.6421], ["Ta", 0.4047, 0.4166, 0.8946], ["O", 0.5441, 0.0241, 0.6182], ["O", 0.9522, 0.3148, 0.6619], ["Ta", 0.3903, 0.0866, 0.8064], ["O", 0.792, 0.9345, 0.7509], ["O", 0.2563, 0.5922, 0.6632], ["O", 0.8412, 0.6618, 0.6216], ["O", 0.6743, 0.8594, 0.6175], ["O", 0.8224, 0.3875, 0.833], ["O", 0.5425, 0.9143, 0.9096], ["O", 0.3003, 0.6491, 0.8029], ["Ca", 0.7639, 0.6478, 0.9005], ["Ta", 0.4983, 0.1697, 0.6395], ["O", 0.8474, 0.1623, 0.9609], ["Ta", 0.2685, 0.9017, 0.6895], ["Ta", 0.5755, 0.5618, 0.8409], ["O", 0.2659, 0.0927, 0.8353], ["O", 0.6375, 0.3365, 0.7625], ["O", 0.6666, 0.3371, 0.9622], ["O", 0.1396, 0.2858, 0.8107]]}, "definitions": "The barrier for holes is the channel's valence edge less the insulator's, and that for electrons is the insulator's conduction edge less the channel's. By our own rule, the glass's valence edge passes over one filled level for every 20 anions, which in oxides usually puts it 0.2 to 0.7 eV under the highest, and with nitrogen can put it further. Its conduction edge passes over up to as many empty levels that are spread over fewer than ten atoms.", "run_times": ["r²SCAN and HSE06 on the channel's crystal (4 atoms): 11 s on 16 vCPUs (Intel Xeon).", "melt, quench and vibrations of the glass with PET-MAD, 6 runs (96 atoms): 1,748 to 2,634 s each on 4 vCPUs (AMD EPYC).", "r²SCAN relaxation of the glass in the DFT code, 6 runs (96 atoms): 156 to 643 s each on 16 vCPUs (AMD EPYC, Intel Xeon).", "levels of the glass in the DFT code, once with HSE06 and twice with dielectric-dependent PBE0, 6 runs (96 atoms): 288 to 598 s each on 16 vCPUs (Intel Xeon).", "melt and quench of the insulator on the channel with PET-MAD, 10 runs (289 atoms): 1,158 to 1,967 s each on 16 vCPUs (AMD EPYC, Intel Xeon).", "r²SCAN relaxation of the stack in the DFT code, 10 runs (379 atoms): 460 to 1,231 s each on 16 vCPUs (AMD EPYC, Intel Xeon)."]}